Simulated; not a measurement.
{"formula": "PbIBr", "space_group": "Pnma", "property": "point defect", "of": {"defect": "Bi on Pb's site"}, "method": {"name": "DD-RSH-CAM supercell at one k-point, with the atoms held where r²SCAN+rVV10 left them after a search in PBEsol, and corrected for its size", "program": "VASP 6.6.1, with our DFT code for the band gap and the permittivities, and pydefect 0.10.1 for the correction", "known_error": "Seventeen donors' levels were 0.19 eV from measured ones on average, but the six deeper than 0.1 eV were 0.4 off and the worst 1.7."}, "notes": ["Charges from +1 to −3 were calculated, in a supercell of 48 atoms whose images lie 12.4 Å apart. There, at one mean-value k-point, away from Γ, VASP relaxed 22 defect structures with PBEsol, and then, with r²SCAN+rVV10, the best at each charge that the defect held. A relaxation stops, often at its first step in the second functional, once it is predicted to gain under 4 meV more in the first or 8 meV in the second, and that gain is counted. One that runs out of steps may have up to 50 meV left. The size correction (after Kumagai and Oba) uses a static permittivity of 22 to 60 by axis.", "Spin–orbit coupling is left out, and could move a level in the 6p shell of Bi by half an eV or more, though hardly one in its 6s shell.", "No charge more positive than +1 was calculated, so this Bi was never pentavalent, and a level may be missing low in the gap. Only the nearest neighbours are listed, so longer bonds may be left out.", "The remaining notes are on the crystal's structure and ground state.", "Without spin–orbit coupling, the gap in r²SCAN+rVV10 of a halide of Tl or Pb is typically about 10% too narrow.", "With spin–orbit coupling a gap in r²SCAN+rVV10 is usually too narrow, so it needn't be nearer the real one than the gap without."], "values": {"host_band_gap_eV": 3.62, "stable_charges": [1, -1, -3], "further_charges_may_be_stable": true, "transition_levels": [{"charges": "+1/-1", "above_valence_band_eV": 2.61, "below_conduction_band_eV": 1.02}, {"charges": "-1/-3", "above_valence_band_eV": 2.91, "below_conduction_band_eV": 0.71}]}, "structure": {"cell": {"a": 8.664, "b": 4.443, "c": 10.485}, "sites": [["Pb", "4c", 0.1639, 0.25, 0.1546], ["I", "4c", 0.0004, 0.25, 0.6708], ["Br", "4c", 0.3428, 0.25, 0.4464]], "relaxed_in": "r²SCAN+rVV10", "starting_structure": "a calculated one from the Materials Project"}, "ground_state": {"method": "r²SCAN+rVV10", "program": "our DFT code", "energy_above_hull_meV_per_atom": 0, "magnetic_order": "none"}, "notes_on_the_results": {"notes": ["VASP then ran DD-RSH-CAM on five of the defect's structures and on the perfect cell, with the atoms held. Those are the states that were stable in r²SCAN or might become so, and the hybrid hasn't tested any other charge. The valence-band top is the perfect cell's highest level, moved by r²SCAN's step from its k-point to the true top, and the gap of 3.6 eV is DD-RSH-CAM's by our DFT code. These values leave out spin–orbit coupling, which narrows the ground state's gap by 0.75 eV. DD-RSH-CAM's share of exact exchange falls from 100% at short range to 16% at long range, which is the inverse of the crystal's electronic permittivity, and is half way between at 0.4 Å.", "As the Fermi level rises through the gap, the defect's charge goes from +1 to −1, then −3. (+1/−1) lies 2.61 eV above the valence-band top and 1.02 eV below the conduction-band bottom. It takes more than one electron at once, but there the charge 0 lies 0.06 eV higher, so near that a negative U isn't shown. (−1/−3) lies 2.91 eV above the valence-band top and 0.71 eV below the conduction-band bottom. It takes more than one electron at once (negative U), and there the charge −2 lies 0.23 eV higher.", "Counting from the valence-band top, the study from r²SCAN+rVV10's energies, in HSE06's gap of 3.3 eV, has (+1/−1) at 2.37 eV; (−1/−3) at 2.70 eV. That puts (+1/−1) 0.89 eV and (−1/−3) 0.56 eV below HSE06's conduction-band bottom.", "At a charge of +1, it has 4 Br at 2.77 to 3.63 Å and 4 I at 3.04 to 3.77 Å, where Pb had 4 Br at 2.98 to 3.43 Å and 4 I at 3.21 to 3.66 Å. At a charge of −1, it has 3 Br at 2.93 to 3.48 Å, 2 I at 2.94 to 3.26 Å and 1 Pb at 3.09 Å, where Pb had 4 Br at 2.98 to 3.43 Å and 4 I at 3.21 to 3.66 Å (of which 2 I are now 4.02 to 4.54 Å away and 1 Br is now 3.96 Å away), and lies 1.1 Å off the site. At a charge of −3, it has 4 Br at 2.90 to 3.64 Å, 2 Pb at 3.11 Å and 2 I at 3.66 to 3.83 Å, where Pb had 4 Br at 2.98 to 3.43 Å and 4 I at 3.21 to 3.66 Å (of which 2 I are now 3.81 to 3.91 Å away), and lies 0.6 Å off the site, and one Pb atom has moved 1.6 Å towards the defect's site."]}, "run_times": {"this_property": ["Our DFT code, r²SCAN DFPT permittivity and Born charges with their ground state (12 atoms, 40 k-points, further k-points of its own for the field's response): 29 s on 4 vCPUs (AMD EPYC 9R05).", "Our DFT code, RPA@r²SCAN dielectric matrix at one q-point with its ground state (12 atoms, 2 k-points, 1,684 empty bands, 150 eV screening cutoff): 35 s on 16 vCPUs (AMD EPYC).", "Our DFT code, DD-RSH-CAM single point (12 atoms, 45 k-points): 82 s on 16 vCPUs (AMD EPYC).", "Our DFT code, DD-RSH-CAM's screened stand-in single point with band energies (12 atoms, 45 k-points, bands at 8 k-points): 5.8 min on 16 vCPUs (Intel Xeon).", "Our DFT code, r²SCAN single point, 2 runs (12 atoms): 7 s (45 k-points) and 16 s (108 k-points) on 4 vCPUs (AMD EPYC).", "Our DFT code, r²SCAN single point with band energies, 3 runs (12 atoms): from 15 s (45 k-points, bands at 64 k-points) to 43 s (72 k-points, bands at 4 k-points) on 4 vCPUs, summing to 81 s.", "Our DFT code, r²SCAN single point with band energies (12 atoms, 45 k-points, bands at 27 k-points): 3 s on one H100 GPU.", "Our DFT code, HSE06 single point with band energies (12 atoms, 45 k-points, bands at 7 k-points): 3.0 min on 16 vCPUs (Intel Xeon).", "Our DFT code, r²SCAN DFPT Γ-point phonons, permittivity and Born charges with their ground state (12 atoms, 45 k-points, 84-point k-mesh for the density and further k-points of its own for the field's response): 6 s on one H100 GPU.", "Our DFT code, r²SCAN DFPT Γ-point phonons with their ground state (12 atoms, 96 k-points): 46 s on 16 vCPUs (AMD EPYC).", "pydefect, finite-size charge corrections, 27 runs: 2 to 3 s each on 4 vCPUs, summing to 59 s.", "Its runs, timed or not, include those on the perfect crystal, and the semilocal search for the defect's structures."]}}